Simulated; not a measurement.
{"formula": "Fe2O(BO3)", "space_group": "Pc", "property": "electric field gradients and quadrupole couplings", "method": {"name": "r²SCAN+U (U = 2.5 eV on Fe)", "program": "dft", "known_error": "In our tests on 74 crystals, none a known magnet or with a U, 83 quadrupole couplings lay typically 10% from the measured ones, but small ones can be far off, and in four salts with nearly degenerate d orbitals Fe's Mössbauer splittings were mostly 1.6 to 3 times too large."}, "notes": ["The gradients are for atoms at rest. Vzz is the tensor's principal value of largest size. A coupling is the size of eQVzz/h, for the isotope's tabulated quadrupole moment Q (Stone, IAEA, INDC(NDS)-0833, 2021). A site's number counts its element's sites in the structure's order.", "The gradients are those of the magnetic state, whose order, uneven filling of the orbitals or slight distortion can give a site a gradient or an asymmetry that the structure's symmetry forbids. Where it makes a site's atoms differ, the largest is given. An NQR line leaves out the hyperfine field of that order, which would split it.", "The remaining notes are on the crystal's structure and ground state.", "In our tests on oxides, the gap in r²SCAN with a U missed measured ones by 0.5 eV on average, and was about as often too wide as too narrow.", "r²SCAN+U can choose the wrong magnetic order, or give one to a crystal that really has none."], "caution": "Some of these results are doubtful; see the notes after them.", "values": {"sites": {"Fe1": {"Vzz_1e21_V_per_m2": -3.51, "asymmetry": 0.49}, "Fe2": {"Vzz_1e21_V_per_m2": 14.1, "asymmetry": 0.4}, "Fe3": {"Vzz_1e21_V_per_m2": 13.7, "asymmetry": 0.35}, "Fe4": {"Vzz_1e21_V_per_m2": 12.8, "asymmetry": 0.4}, "Fe5": {"Vzz_1e21_V_per_m2": 3.31, "asymmetry": 0.4}, "Fe6": {"Vzz_1e21_V_per_m2": 13.2, "asymmetry": 0.4}, "Fe7": {"Vzz_1e21_V_per_m2": -2.91, "asymmetry": 0.52}, "Fe8": {"Vzz_1e21_V_per_m2": 2.75, "asymmetry": 0.71}, "B1": {"Vzz_1e21_V_per_m2": 2.79, "asymmetry": 0.09, "Vzz_axis": "at 89° to its shortest bond (to O)", "isotope": "11B", "quadrupole_coupling_size_MHz": 2.74, "highest_NQR_line_MHz": 1.37}, "B2": {"Vzz_1e21_V_per_m2": 2.8, "asymmetry": 0.11, "Vzz_axis": "along a", "isotope": "11B", "quadrupole_coupling_size_MHz": 2.74, "highest_NQR_line_MHz": 1.37}, "B3": {"Vzz_1e21_V_per_m2": 2.78, "asymmetry": 0.12, "Vzz_axis": "at 89° to its shortest bond (to O)", "isotope": "11B", "quadrupole_coupling_size_MHz": 2.73, "highest_NQR_line_MHz": 1.37}, "B4": {"Vzz_1e21_V_per_m2": 2.8, "asymmetry": 0.11, "Vzz_axis": "along a", "isotope": "11B", "quadrupole_coupling_size_MHz": 2.75, "highest_NQR_line_MHz": 1.38}, "O1": {"Vzz_1e21_V_per_m2": -5.52, "asymmetry": 0.88, "isotope": "17O", "quadrupole_coupling_size_MHz": 3.42, "highest_NQR_line_MHz": 0.922}, "O2": {"Vzz_1e21_V_per_m2": -8.62, "asymmetry": 0.39, "isotope": "17O", "quadrupole_coupling_size_MHz": 5.34, "highest_NQR_line_MHz": 1.56}, "O3": {"Vzz_1e21_V_per_m2": 1.67, "asymmetry": 0.95, "isotope": "17O", "quadrupole_coupling_size_MHz": 1.04, "highest_NQR_line_MHz": 0.277}, "O4": {"Vzz_1e21_V_per_m2": -5.35, "asymmetry": 0.85, "isotope": "17O", "quadrupole_coupling_size_MHz": 3.31, "highest_NQR_line_MHz": 0.898}, "O5": {"Vzz_1e21_V_per_m2": -2.24, "asymmetry": 0.3, "isotope": "17O", "quadrupole_coupling_size_MHz": 1.39, "highest_NQR_line_MHz": 0.409}, "O6": {"Vzz_1e21_V_per_m2": -5.57, "asymmetry": 0.79, "isotope": "17O", "quadrupole_coupling_size_MHz": 3.44, "highest_NQR_line_MHz": 0.943}, "O7": {"Vzz_1e21_V_per_m2": -8.77, "asymmetry": 0.35, "isotope": "17O", "quadrupole_coupling_size_MHz": 5.43, "highest_NQR_line_MHz": 1.59}, "O8": {"Vzz_1e21_V_per_m2": 4.67, "asymmetry": 0.89, "isotope": "17O", "quadrupole_coupling_size_MHz": 2.89, "highest_NQR_line_MHz": 0.779}, "O9": {"Vzz_1e21_V_per_m2": -2.57, "asymmetry": 0.9, "isotope": "17O", "quadrupole_coupling_size_MHz": 1.59, "highest_NQR_line_MHz": 0.428}, "O10": {"Vzz_1e21_V_per_m2": 4.73, "asymmetry": 0.99, "isotope": "17O", "quadrupole_coupling_size_MHz": 2.93, "highest_NQR_line_MHz": 0.776}, "O11": {"Vzz_1e21_V_per_m2": 4.63, "asymmetry": 0.97, "isotope": "17O", "quadrupole_coupling_size_MHz": 2.87, "highest_NQR_line_MHz": 0.762}, "O12": {"Vzz_1e21_V_per_m2": -9.01, "asymmetry": 0.34, "isotope": "17O", "quadrupole_coupling_size_MHz": 5.58, "highest_NQR_line_MHz": 1.64}, "O13": {"Vzz_1e21_V_per_m2": -5.36, "asymmetry": 0.9, "isotope": "17O", "quadrupole_coupling_size_MHz": 3.32, "highest_NQR_line_MHz": 0.891}, "O14": {"Vzz_1e21_V_per_m2": -9.09, "asymmetry": 0.36, "isotope": "17O", "quadrupole_coupling_size_MHz": 5.63, "highest_NQR_line_MHz": 1.65}, "O15": {"Vzz_1e21_V_per_m2": -4.88, "asymmetry": 0.91, "isotope": "17O", "quadrupole_coupling_size_MHz": 3.02, "highest_NQR_line_MHz": 0.812}, "O16": {"Vzz_1e21_V_per_m2": 2.32, "asymmetry": 0.77, "isotope": "17O", "quadrupole_coupling_size_MHz": 1.44, "highest_NQR_line_MHz": 0.395}}}, "structure": {"cell": {"a": 6.367, "b": 9.382, "c": 9.298, "beta": 90.06}, "sites": [["Fe", "2a", 0, 0.0503, 0], ["Fe", "2a", 0.0035, 0.3192, 0.4789], ["Fe", "2a", 0.251, 0.1857, 0.7249], ["Fe", "2a", 0.253, 0.4445, 0.2031], ["Fe", "2a", 0.4988, 0.3143, 0.4864], ["Fe", "2a", 0.5009, 0.0593, 0.9992], ["Fe", "2a", 0.7492, 0.4462, 0.2043], ["Fe", "2a", 0.7513, 0.1809, 0.7162], ["B", "2a", 0.2458, 0.1269, 0.2662], ["B", "2a", 0.5178, 0.3721, 0.9384], ["B", "2a", 0.7569, 0.1282, 0.264], ["B", "2a", 0.9858, 0.373, 0.9369], ["O", "2a", 0.2349, 0.0023, 0.3471], ["O", "2a", 0.2334, 0.1202, 0.1198], ["O", "2a", 0.2663, 0.3683, 0.6104], ["O", "2a", 0.2685, 0.2575, 0.3334], ["O", "2a", 0.5154, 0.1303, 0.5881], ["O", "2a", 0.5179, 0.2424, 0.8678], ["O", "2a", 0.5175, 0.3754, 0.0846], ["O", "2a", 0.5205, 0.5003, 0.3624], ["O", "2a", 0.7382, 0.3678, 0.6189], ["O", "2a", 0.7379, 0.2581, 0.3327], ["O", "2a", 0.7652, 0.0016, 0.3421], ["O", "2a", 0.768, 0.1215, 0.1183], ["O", "2a", 0.9846, 0.4969, 0.8544], ["O", "2a", 0.985, 0.3841, 0.083], ["O", "2a", 0.9856, 0.2413, 0.8705], ["O", "2a", 0.9882, 0.133, 0.5877]], "relaxed_in": "r²SCAN+U (U = 2.5 eV on Fe)", "starting_structure": "a calculated one from the Materials Project"}, "ground_state": {"method": "r²SCAN+U", "program": "dft", "energy_above_hull_meV_per_atom": 0, "magnetic_order": "ferrimagnetic"}, "notes_on_the_results": {"notes": ["By Löwdin's projections, B1's p orbital along the axis of Vzz holds 0.53 electrons, and the two across it 0.64 each on average; B2's p orbital along the axis of Vzz holds 0.53 electrons, and the two across it 0.64 each on average; B4's p orbital along the axis of Vzz holds 0.53 electrons, and the two across it 0.64 each on average. These counts move charge from anions to cations, so they compare only between sites with like neighbours, and to about 0.03 electron. In our tests an imbalance of under 0.2 electron followed the gradient poorly.", "Where the asymmetry is near 1, Vzz's sign and axis say little.", "The remaining notes are on the crystal's structure and ground state.", "Its opposed Fe moments are equal, as in an antiferromagnet, and it counts as ferrimagnetic only because no symmetry relates their sites.", "The electrons with a U may settle in several states, and this is the lowest that a search found in this cell."]}, "run_times": {"this_property": ["r²SCAN+U single point with electric field gradients (56 atoms, 64 k-points, spin-polarised): 5.6 min on 16 vCPUs (Intel Xeon).", "r²SCAN+U single point (56 atoms, 64 k-points, spin-polarised): 6.2 min on 16 vCPUs (Intel Xeon).", "Together these used 3.1 vCPU-hours."]}}